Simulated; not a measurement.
{"formula": "AmTeO5", "space_group": "P-1", "property": "relaxed structure and formation energy", "method": {"name": "r²SCAN", "program": "dft", "known_error": "On compounds of Pa to Cm in our tests, with or without rVV10, it missed over 50 measured formation enthalpies by 0.07 to 0.08 eV per atom and 147 volumes by 2.2% on average."}, "notes": ["DFT took every step of the relaxation. No distortion of lower symmetry was looked for, except any that an order of spins or orbitals brings, so the crystal may be unstable against one.", "The values with spin–orbit coupling rest on a further run, with no atom moved and the spins started along c. All the others leave it out. With Pa to Cm we haven't tested the coupling's effect on the formation energy against measurement, and it can differ much between functionals and between programs.", "The hull is built from a list of measured and predicted phases of these elements, in the same method. Most of those were relaxed by a learned potential and then loosely by DFT, which in a few left the potential's cell as it was.", "In our tests the cohesive energies of Th to Cm missed by up to 1 eV per atom.", "The density takes Am's mass number as 243.", "A label such as Te1 counts that element's sites, in the structure's order.", "Nearly all the compounds of Am from which the hull is built are copies of like elements' compounds, so a missing competing phase is likelier than usual.", "A partly filled 5f shell has several states in r²SCAN, and a calculation can end in one that is up to 0.1 eV per atom above the lowest, with another gap and another ranking of the magnetic orders. An order of the 5f electrons can distort a crystal far more here than it really does: in our tests it strained a cubic one by 3.5%. In our tests against measurement, r²SCAN bound trivalent americium too weakly, by about 0.8 eV for each Am atom, and tetravalent by 0.4. So it can make americium divalent where it really isn't.", "The moments on americium are the spins alone, without the orbital moment, which opposes the spin and is usually as large or larger. The real moments on americium, and their order, may be quite different, or they may vanish.", "Americium has no stable isotope, so this crystal is radioactive.", "Its gap is called direct or indirect in the zone of the magnetic cell, which is twice as large as the crystal's primitive cell and folds its bands. r²SCAN puts the filled 5f levels of americium too high and the empty ones too low, so the real gap may be much wider than r²SCAN's, as it was by 1.5 to 2 eV in our tests of three dioxides.", "r²SCAN can choose the wrong magnetic order, or give one to a crystal that really has none."], "caution": "Some of these results are doubtful; see the notes after them.", "values": {"formation_energy_eV_per_atom": -1.841, "energy_above_hull_meV_per_atom": 17, "cohesive_energy_eV_per_atom": 4.52, "band_gap_eV": 0.66, "gap_is_direct": false, "least_direct_gap_eV": 0.72, "density_g_per_cm3": 7.79, "volume_Å3_per_atom": 13.72, "magnetic_order": "antiferromagnetic", "kind_of_order_is_decided_in_this_method": false, "net_moment_μB_per_formula_unit": 0.0, "formation_energy_with_spin_orbit_eV_per_atom": -1.888, "band_gap_with_spin_orbit_eV": 0.56, "dimensions_of_bonding": 3, "is_polar": false, "nearest_neighbours_Å": {"Te–O": 1.88, "Am–O": 2.1}, "neighbours": {"Am": "7 O at 2.10 to 2.52 Å", "Te1 and Te2": "6 O at 1.88 to 1.97 Å [TeO₆ octahedron, angles 82 to 98°]", "O1": "2 Te at 1.97 Å (150° apart) and 1 Am at 2.52 Å", "O2 and O3": "1 Te at 1.91 to 1.92 Å and 2 Am at 2.26 to 2.46 Å", "O4 and O5": "1 Te at 1.88 Å and 1 Am at 2.10 Å"}, "shortest_distances_of_other_pairs_Å": {"Am–Am": 3.79}, "lowest_mixture_of_other_formulas": [{"formula": "TeO3", "space_group": "R-3c", "share_of_atoms": 0.571, "formation_energy_eV_per_atom": -0.932, "structure_is_from": "the Materials Project"}, {"formula": "AmO2", "space_group": "Fm-3m", "share_of_atoms": 0.429, "formation_energy_eV_per_atom": -3.092}], "energy_above_that_mixture_meV_per_atom": 17}, "structure": {"cell": {"a": 5.358, "b": 5.48, "c": 7.61, "alpha": 69.11, "beta": 69.84, "gamma": 72.71}, "sites": [["Am", "2i", 0.4651, 0.5302, 0.2483], ["Te", "1a", 0, 0, 0], ["Te", "1b", 0, 0, 0.5], ["O", "2i", 0.0578, 0.9081, 0.2596], ["O", "2i", 0.2602, 0.6757, 0.9906], ["O", "2i", 0.2696, 0.6807, 0.5448], ["O", "2i", 0.2762, 0.1993, 0.3697], ["O", "2i", 0.2886, 0.1831, 0.8889]], "relaxed_in": "r²SCAN", "before_relaxation": {"source": "a guess, made by putting other elements into another crystal's structure, with its cell estimated from like compounds, by learned potentials and a fit to DFT's volumes", "space_group": "C2/c", "cell": {"a": 8.959, "b": 6.604, "c": 7.72, "beta": 115.53}, "sites": [["Am", "4e", 0, 0.4636, 0.25], ["Te", "4a", 0, 0, 0], ["O", "4e", 0, 0.0777, 0.25], ["O", "8f", 0.0093, 0.2901, 0.9717], ["O", "8f", 0.2353, 0.0161, 0.6198]]}}, "notes_on_the_results": {"notes": ["The lowest orders lie so close that the rougher and the final runs rank them differently, so the kind of order isn't decided.", "The crystal's relaxation began in space group C2/c with 14 atoms in the primitive cell, and didn't keep that symmetry.", "Through its 7 O, Am shares edges with 2 Am and 2 Te, and corners with 4 Te. Through its 6 O, each Te shares edges with 2 Am, and corners with 4 Am and 2 Te (Te–O–Te 150°).", "The formation energy is relative to distorted double hcp Am (antiferromagnetic in r²SCAN, unlike the real metal), trigonal Te and O₂ molecules.", "Another structure of this formula, one built by analogy with a form of CeTeO₅, in space group C2/c, lies 6 meV per atom above the crystal.", "Spin–orbit coupling changes the gap by at most a third, and on average narrows the direct gaps by under a third of the least one, so the bands are taken not to be inverted by it."]}, "run_times": {"relaxation_and_ground_state": ["r²SCAN single point (14 atoms, 48 k-points, spin-polarised): 94 s on 4 vCPUs (Intel Xeon).", "r²SCAN single point, 19 runs (spin-polarised): from 18 s (28 atoms, 64 k-points, light settings) to 2.3 min (28 atoms, 120 k-points) on 16 vCPUs, summing to 20 min.", "r²SCAN relaxation, 2 runs (spin-polarised): 5.3 min (14 atoms, 192 k-points, 12 steps) and 24 min (28 atoms, 64 k-points, 19 steps) on 16 vCPUs (Intel Xeon).", "r²SCAN single point with band energies, 3 runs (28 atoms, spin-polarised): from 58 s (32 k-points, bands at 15 k-points) to 3.6 min (120 k-points, bands at 186 k-points) on 16 vCPUs (Intel Xeon), summing to 7.2 min.", "r²SCAN+SOC single point with band energies, 2 runs (28 atoms, 32 k-points): 8.9 min (bands at 15 k-points) and 1.8 h (with a search for the band edges over many further k-points) on 16 vCPUs (Intel Xeon).", "Together these used 47 vCPU-hours."]}}